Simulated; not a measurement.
{"formula": "TbRuB2", "space_group": "Pnma", "property": "surface energy and work function", "of": {"face": "(1 0 0)", "termination": "Ru, with 2 B at 0.31 Å beneath it as cut"}, "method": {"name": "r²SCAN on a slab", "program": "our DFT code", "known_error": "In our r²SCAN tests, work functions were 0.2 eV too low on average and up to 0.7 (37 faces of 16 crystals), and five elements' mean surface energies within 21% of measurement; compounds' are untested."}, "notes": ["The surface stress is rough: in our test on one face of a metal, it went from 0.8 to 1.9 N/m with the mesh and the thickness.", "The cut breaks 23.6 Tb–B (2.64 to 2.96 Å), 17.7 Tb–Ru (2.92 to 3.22 Å), 11.8 Ru–B (2.26 Å), 5.9 Ru–Ru (3.07 Å) and 5.9 Tb–Tb (3.15 Å) bonds per nm², for the two new faces together.", "The slab is bare and stoichiometric. A learned potential (PET-OMat) chose its cut and starting positions, from which r²SCAN relaxed it. A reconstruction may have been missed, and no other thickness was tried.", "The remaining notes are on the crystal's structure and ground state.", "Tb is calculated as trivalent, with its 4f electrons held in the core, so their moment and levels are left out. Its PAW file is pslibrary's, regenerated with an added f projector that was set by agreement with VASP."], "values": {"surface_energy_J_per_m2": 2.23, "work_function_eV": 4.04, "tensile_surface_stress_averaged_over_directions_N_per_m": 0.3, "outer_atoms_move_out_from_slab_middle_A": {"Ru": -0.2}}, "structure": {"cell": {"a": 5.899, "b": 5.318, "c": 6.364}, "sites": [["Tb", "4c", 0.0092, 0.25, 0.1624], ["Ru", "4c", 0.1827, 0.25, 0.6822], ["B", "8d", 0.1295, 0.5847, 0.4598]], "relaxed_in": "r²SCAN", "starting_structure": "a calculated one from the Materials Project", "slab": {"atoms": 32, "thickness_A": 11.8, "surface_cell": {"a": 5.32, "b": 6.36, "gamma": 90.0}}}, "ground_state": {"method": "r²SCAN", "program": "our DFT code", "energy_above_hull_meV_per_atom": 3, "magnetic_order_without_4f_moments": "none"}, "notes_on_the_results": {"notes": ["Another cut of this face gives 2.34 J/m²."]}, "run_times": {"this_property": ["The learned potential PET-OMat, first guess at the structure, which DFT may not use (16 atoms): 14 s on 4 vCPUs (AMD EPYC).", "The learned potential PET-OMat, screening and relaxations of candidate slabs, 3 runs (at most 112 atoms): from 63 s (1 face) to 2.4 min (14 faces) on 16 vCPUs, summing to 4.5 min.", "Our DFT code, r²SCAN relaxation in a fixed cell, 4 runs (cell with vacuum): from 44 s (32 atoms, 42 k-points, 6 steps) to 66 s (32 atoms, 42 k-points, 7 steps) on 16 vCPUs (Intel Xeon), summing to 3.6 min.", "Our DFT code, r²SCAN single point, 7 runs: from 23 s (16 atoms, 1,089 k-points) to 87 s (48 atoms, 77 k-points, cell with vacuum) on 16 vCPUs, summing to 5.5 min.", "Together these used 3.7 vCPU-hours.", "These runs were for 4 cuts of its faces together."]}}